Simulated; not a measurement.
{"formula": "SrPd2GaSn", "space_group": "P4/nmm", "property": "electric field gradients and quadrupole couplings", "method": {"name": "r²SCAN", "program": "our DFT code", "known_error": "In our tests on 74 crystals, 83 quadrupole couplings of various elements lay typically 10% from the measured ones, and within 25% four times in five, though small ones can be far off."}, "notes": ["The gradients are for atoms at rest. Vzz is the tensor's principal value of largest size. A coupling is the size of eQVzz/h, for the isotope's tabulated quadrupole moment Q (Stone, IAEA, INDC(NDS)-0833, 2021). A site's number counts its element's sites in the structure's order.", "Spin–orbit coupling is left out, which can move the gradients at and beside Sn. In our tests it moved some heavy elements' by next to nothing, and Bi's in Bi₂Se₃ by over half."], "caution": "Some of these results are doubtful; see the notes after them.", "values": {"sites": {"Sr": {"Vzz_1e21_V_per_m2": -0.56, "asymmetry": 0.0, "isotope": "87Sr", "quadrupole_coupling_size_MHz": 4.09, "highest_NQR_line_MHz": 0.682}, "Pd1": {"Vzz_1e21_V_per_m2": 2.86, "asymmetry": 0.0, "isotope": "105Pd", "quadrupole_coupling_size_MHz": 45.7, "highest_NQR_line_MHz": 13.7}, "Pd2": {"Vzz_1e21_V_per_m2": -1.17, "asymmetry": 0.0, "isotope": "105Pd", "quadrupole_coupling_size_MHz": 18.7, "highest_NQR_line_MHz": 5.62}, "Ga": {"Vzz_1e21_V_per_m2": 3.1, "asymmetry": 0.0, "Vzz_axis": "along c", "isotope": "69Ga", "quadrupole_coupling_size_MHz": 12.8, "highest_NQR_line_MHz": 6.41}, "Sn": {"Vzz_1e21_V_per_m2": 1.77, "asymmetry": 0.0}}}, "structure": {"origin_choice": 2, "cell": {"a": 4.605, "c": 10.25}, "sites": [["Sr", "2c", 0.25, 0.25, 0.2528], ["Pd", "2a", 0.75, 0.25, 0], ["Pd", "2c", 0.25, 0.25, 0.6058], ["Ga", "2b", 0.75, 0.25, 0.5], ["Sn", "2c", 0.25, 0.25, 0.8673]], "relaxed_in": "r²SCAN", "starting_structure": "a calculated one from the Open Quantum Materials Database"}, "ground_state": {"method": "r²SCAN", "program": "our DFT code", "energy_above_hull_meV_per_atom": 38, "magnetic_order": "none"}, "notes_on_the_results": {"notes": ["By Löwdin's projections, Ga's p orbital along the axis of Vzz holds 0.70 electrons, and the two across it 0.70 each on average. These counts move charge from anions to cations, so they compare only between sites with like neighbours, and to about 0.03 electron. In our tests an imbalance of under 0.2 electron followed the gradient poorly.", "The gradient at Pd1 and Pd2 is what is left of large parts that cancel. In our repeats of gradients over 0.3 × 10²¹ V/m² that passed our other checks, our DFT code's and VASP's sizes differed by over a quarter at 3 of 36 sites of Pd and 12 of 55 of Pt.", "At Sr, Pd1, Pd2 and Sn, a coarser mesh of k-points may change the gradient by up to a quarter, or by 0.04 × 10²¹ V/m² where it is small."]}, "run_times": {"this_property": ["Our DFT code, r²SCAN single point with electric field gradients, 2 runs (10 atoms): 15 s (968 k-points) and 19 s (1,800 k-points) on 16 vCPUs (AMD EPYC).", "Our DFT code, r²SCAN single point (10 atoms, 432 k-points): 33 s on 4 vCPUs (AMD EPYC).", "Together these used 11 vCPU-minutes."]}}